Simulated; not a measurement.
{"formula": "K2YbHgF6", "space_group": "C2", "property": "electric field gradients and quadrupole couplings", "method": {"name": "r²SCAN", "program": "dft", "known_error": "These runs use the DFT code's usual PAW data, as the ground state did."}, "notes": ["The gradients are for atoms at rest. Vzz is the tensor's principal value of largest size. A coupling is the size of eQVzz/h, for the isotope's tabulated quadrupole moment Q (Stone, IAEA, INDC(NDS)-0833, 2021). A site's number counts its element's sites in the structure's order.", "Spin–orbit coupling is left out, which can move the gradients at and beside Yb and Hg. In our tests it moved some heavy elements' by next to nothing, and Bi's in Bi₂Se₃ by over half.", "We haven't compared a gradient at Hg with measurement, so the known error doesn't cover it.", "The remaining notes are on the crystal's structure and ground state.", "r²SCAN binds trivalent Yb too weakly, by about 0.6 eV for each Yb atom beyond its usual error, and divalent YbCl₂ by 0.4, in our tests against measurement. It also puts Yb's filled 4f levels too high, which narrows the gap of a compound of divalent Yb or closes it.", "r²SCAN can give a metal moments that are too large, or that the real one lacks, and can choose the wrong order."], "caution": "Some of these results are doubtful; see the notes after them.", "values": {"sites": {"K": {"Vzz_1e21_V_per_m2": 1.66, "asymmetry": 0.85, "isotope": "39K", "quadrupole_coupling_size_MHz": 2.42, "highest_NQR_line_MHz": 1.35}, "Yb": {"Vzz_1e21_V_per_m2": null}, "Hg": {"Vzz_1e21_V_per_m2": -4.85, "asymmetry": 0.54, "Vzz_axis": "at 41° to its shortest bond (to F)", "isotope": "201Hg", "quadrupole_coupling_size_MHz": 45.4, "highest_NQR_line_MHz": 23.8}, "F1": {"Vzz_1e21_V_per_m2": 3.65, "asymmetry": 0.14}, "F2": {"Vzz_1e21_V_per_m2": 4.39, "asymmetry": 0.28}, "F3": {"Vzz_1e21_V_per_m2": 3.13, "asymmetry": 0.16}}}, "structure": {"cell": {"a": 10.939, "b": 6.323, "c": 6.439, "beta": 124.96}, "sites": [["K", "4c", 0.2495, 0, 0.2305], ["Yb", "2a", 0, 0.5218, 0], ["Hg", "2b", 0, 0.0158, 0.5], ["F", "4c", 0.0684, 0.2799, 0.8536], ["F", "4c", 0.0703, 0.7468, 0.8361], ["F", "4c", 0.2214, 0.5678, 0.3412]], "relaxed_in": "r²SCAN", "starting_structure": "a calculated one from the Open Quantum Materials Database"}, "ground_state": {"method": "r²SCAN", "program": "dft", "energy_above_hull_meV_per_atom": 181, "magnetic_order": "ferrimagnetic", "kind_of_order_is_decided_in_this_method": false}, "notes_on_the_results": {"notes": ["In 10²¹ V/m², Vzz comes out as −5.51 (asymmetry 0.71) at Yb. That isn't given as a value, since the f shell may be partly filled, and this calculation can't be relied on for which of its orbitals are filled.", "At K, F1, F2 and F3, a coarser mesh of k-points may change the gradient by up to a quarter, or by 0.04 × 10²¹ V/m² where it is small.", "The gradients are those of the magnetic state, whose order, uneven filling of the orbitals or slight distortion can give a site a gradient or an asymmetry that the structure's symmetry forbids. Where it makes a site's atoms differ, the largest is given. Vzz runs from +3.52 to +3.65 at F1, from +4.25 to +4.39 at F2 and from +2.94 to +3.13 at F3. An NQR line leaves out the hyperfine field of that order, which would split it.", "Where the asymmetry is near 1, Vzz's sign and axis say little.", "The remaining notes are on the crystal's structure and ground state.", "The crystal's relaxation began in space group I4/m with 10 atoms in the primitive cell, and didn't keep that symmetry.", "With an open 4f shell on Yb, the crystal may really have a gap: in our tests r²SCAN left none in NaYbS₂, to which HSE06 gave 2.2 eV."]}, "run_times": {"this_property": ["r²SCAN single point with electric field gradients (20 atoms, 500 k-points, spin-polarised): 5.1 min on 16 vCPUs (Intel Xeon).", "r²SCAN single point with electric field gradients on a coarser k-mesh as a check (20 atoms, 256 k-points, spin-polarised): 3.4 min on 16 vCPUs (Intel Xeon).", "Together these used 2.3 vCPU-hours."]}}